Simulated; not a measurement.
{"formula": "K2NaErCl6", "space_group": "P2_1/c", "property": "effective masses", "method": {"name": "r²SCAN+rVV10 without spin–orbit coupling or phonons, as the bare bands' conductivity masses, averaged over each edge's carriers at 300 K", "program": "Our DFT code and BoltzTraP2 26.3.1"}, "notes": ["A carrier's mass is the harmonic mean over directions.", "The distance to the next band is the least at one k-point, among the states within 0.1 eV of the edge.", "Real 4f levels, which are left out, can lie within the gap, and then take the place of a band edge.", "Coordinates of k are in the reciprocal axes of the conventional cell.", "The remaining notes are on the crystal's structure and ground state.", "Er is calculated as trivalent, with its 4f electrons held in the core, so their moment and levels are left out. Its PAW file is pslibrary's, regenerated with an added f projector that was set by agreement with VASP.", "The gap in r²SCAN+rVV10 is usually too narrow, but the 4f levels that are left out, above all Pr's and Tb's, can really lie inside a wide gap, and make the real one narrower still."], "caution": "Some of these results are doubtful; see the notes after them.", "values": {"electron_mass_mₑ": 9.9, "electron_masses_by_direction_mₑ": {"along b": 6.0, "at 16° from c": 11, "at 16° from the normal to the bc plane": 20}, "electron_density_of_states_mass_mₑ": 11, "effective_density_of_conduction_states_at_300_K_per_cm3": 8.8e+20, "conduction_bottom_at": "zone-boundary point k = (0.5, 0, 0)", "distance_to_the_next_conduction_band_eV": 0.0, "hole_mass_mₑ": 18, "hole_masses_by_direction_mₑ": {"at 15° from c": 11, "along b": 25, "at 15° from the normal to the bc plane": 27}, "hole_density_of_states_mass_mₑ": 20, "effective_density_of_valence_states_at_300_K_per_cm3": 2.2e+21, "valence_top_at": "zone-boundary point k = (0.5, 0, 0)", "distance_to_the_next_valence_band_eV": 0.0}, "structure": {"cell": {"a": 7.07, "b": 7.492, "c": 12.366, "beta": 124.21}, "sites": [["K", "4e", 0.2237, 0.0753, 0.7492], ["Na", "2a", 0, 0, 0], ["Er", "2d", 0.5, 0, 0.5], ["Cl", "4e", 0.1507, 0.1889, 0.4511], ["Cl", "4e", 0.2659, 0.7066, 0.4497], ["Cl", "4e", 0.3552, 0.0249, 0.2556]], "relaxed_in": "r²SCAN+rVV10", "starting_structure": "a calculated one from the Alexandria database"}, "ground_state": {"method": "r²SCAN+rVV10", "program": "our DFT code", "energy_above_hull_meV_per_atom": 5, "magnetic_order_without_4f_moments": "none"}, "notes_on_the_results": {"notes": ["A check of the slopes at some points suggests that the interpolation makes the holes about 8% too heavy.", "The remaining notes are on the crystal's structure and ground state.", "Learned potentials relaxed some other structures of this formula and put them higher, and DFT didn't calculate them, so one may still be lower."], "on_the_method": {"known_error": "We have no test on bands as narrow as its electrons' and holes', whose masses depend strongly on the functional, and whose real carriers often hop as small polarons."}}, "run_times": {"this_property": ["Our DFT code, r²SCAN+rVV10 single point with band energies, 6 runs (20 atoms, 24 k-points): from 8 s (bands at 12 k-points) to 59 s (bands at 320 k-points) on 16 vCPUs (Intel Xeon), summing to 3.2 min.", "Our DFT code, r²SCAN+rVV10 single point with band energies (20 atoms, 24 k-points, bands at 1 k-point): 18 s on 4 vCPUs (Intel Xeon).", "BoltzTraP2, band interpolation and Boltzmann transport (20 atoms, 21 bands, 462 irreducible k-points): 16 s on 4 vCPUs (Intel Xeon).", "Together these used 53 vCPU-minutes."]}}